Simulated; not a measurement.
{"formula": "Mg2CrB6", "space_group": "Pbam", "property": "orbital make-up of the electronic states", "method": {"name": "r²SCAN, with Löwdin's projections of the states", "program": "our DFT code", "known_error": "In our tests on 61 crystals, our DFT code and VASP agreed within 0.05 eV on a centre and 1 point on a share nine times in ten, but another choice of orbitals often changes a share by 10 to 60% of itself, and typically moves a centre by 0.1 eV, or by 0.3 for an early metal's d and 0.7 for a metal's p."}, "notes": ["Our DFT code projects the states on free atoms' orbitals, made orthogonal by Löwdin's method, and our own script averages over energy, so counts and shares are approximate.", "A shell's centre is the mean energy of the middle 80% of its filled states, over all its element's atoms, and its marks are the means around their 10% and 90% points. Its count includes its share of the bonds, so a formally empty shell has one too.", "Energies are from the Fermi level, and states are counted down to −17 eV. A shell may have gaps between its marks, so its centre is a mean and needn't be a level. Weight in a distant band can pull a mark far out, and the centre too.", "Densities of states are of both spins, and are converged to about 5%, except beside narrow peaks and in dips. Those at the Fermi level are averaged over about 0.1 eV, so beside a steep edge they take in its tail.", "The rest of the states lies in shells that aren't named, such as most elements' outer s, or in no orbital, as between the atoms. Most metals' empty p shells aren't projected on, so their neighbours' counts and shares take in part of that weight.", "The remaining notes are on the crystal's structure and ground state.", "r²SCAN can give a metal moments that are too large, or that the real one lacks, and can choose the wrong order."], "structure": {"cell": {"a": 8.873, "b": 11.083, "c": 3.368}, "sites": [["Mg", "4g", 0.0552, 0.1277, 0], ["Mg", "4g", 0.1757, 0.4137, 0], ["Cr", "4g", 0.1425, 0.6807, 0], ["B", "4h", 0.0193, 0.2889, 0.5], ["B", "4h", 0.0544, 0.5651, 0.5], ["B", "4h", 0.0945, 0.9741, 0.5], ["B", "4h", 0.1297, 0.8186, 0.5], ["B", "4h", 0.204, 0.2385, 0.5], ["B", "4h", 0.2447, 0.0794, 0.5]], "relaxed_in": "r²SCAN", "starting_structure": "a calculated one from the Open Quantum Materials Database"}, "values": {"filled_shells": {"Cr 3d": {"electrons_per_atom": 4.9, "centre_eV": -2.83, "lower_mark_eV": -6.7, "upper_mark_eV": -1.2}, "B 2p": {"electrons_per_atom": 2.8, "centre_eV": -4.31, "lower_mark_eV": -9.3, "upper_mark_eV": -1.3}}, "states_at_the_fermi_level_per_eV_per_atom": 0.084, "mean_states_per_eV_per_atom_in_ranges_from_the_fermi_level": {"−1.5 to 0 eV": 0.24, "−0.3 to 0 eV": 0.065, "0 to 0.3 eV": 0.14, "0 to 1.5 eV": 0.2}, "shares_at_the_fermi_level_percent": {"B 2p": 65, "Cr 3d": 29, "the rest": 6}, "states_at_the_fermi_level_per_eV_per_atom_of_its_element": {"Cr 3d": 0.22, "B 2p": 0.082}}, "ground_state": {"method": "r²SCAN", "program": "our DFT code", "energy_above_hull_meV_per_atom": 0, "magnetic_order": "antiferromagnetic"}, "notes_on_the_results": {"notes": ["Within 1.5 eV of the Fermi level the density of states, per eV and atom and averaged over about 0.1 eV, is highest (0.54) at −1.40 eV. Within 1.5 eV of the Fermi level it is lowest (0.062) at −0.15 eV."]}, "run_times": {"this_property": ["Our DFT code, r²SCAN single point with density of states (72 atoms, 96 k-points, 480-point k-mesh for the density of states, spin-polarised): 9.3 min on 16 vCPUs (Intel Xeon)."]}}